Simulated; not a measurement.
{"formula": "Bi2Ge3O9", "space_group": "P6_3/m", "property": "shifts of the vibrations at Γ with pressure", "method": {"name": "harmonic modes at Γ, from force constants by perturbation theory in r²SCAN, in cells with 2% less and more volume, with the shape and atoms relaxed", "program": "The DFT code, with our own scripts for the modes and their slopes", "known_error": "In our tests on 14 insulators without moments, half of 62 measured slopes, all under 10 cm⁻¹ per GPa, were met within 0.4, and nine in ten within 1.1."}, "notes": ["A Grüneisen parameter is −d ln ν/d ln V, and a slope is that times the frequency over the bulk modulus, both at zero pressure and 0 K.", "In our tests, two codes' Grüneisen parameters differed by up to 0.15 for lines above 170 cm⁻¹, and mostly by up to 0.4 for those from 90 to 150, and none under 90 was compared. For a line near 90 cm⁻¹ that pressure softens fast, they were −5.9 and −4.4.", "Polar modes are taken at their transverse frequencies.", "The vibrations are calculated without spin–orbit coupling, which can shift them with such heavy atoms.", "The remaining notes are on the crystal's structure and ground state.", "With spin–orbit coupling a gap in r²SCAN is usually too narrow, so it needn't be nearer the real one than the gap without."], "structure": {"cell": {"a": 7.001, "c": 9.904}, "sites": [["Bi", "4f", "1/3", "2/3", 0.0265], ["Ge", "6h", 0.2915, 0.0745, 0.25], ["O", "6h", 0.0662, 0.7999, 0.25], ["O", "12i", 0.0787, 0.6507, 0.603]], "relaxed_in": "r²SCAN", "starting_structure": "a measured one from the Crystallography Open Database"}, "values": {"highest_mode_slope_cm-1_per_GPa": 4.5, "highest_mode_gruneisen_parameter": 0.25, "least_gruneisen_parameter_of_modes_from_50_cm-1": -1.6, "modes": [{"frequency_cm-1": 56, "symmetry": "E2u", "allowed_in": "neither Raman nor infrared", "gruneisen_parameter": 0.5, "slope_cm-1_per_GPa": 0.6, "kinetic_energy_and_motion": "Bi 88%"}, {"frequency_cm-1": 68, "symmetry": "Bg", "allowed_in": "neither Raman nor infrared", "gruneisen_parameter": 3.3, "slope_cm-1_per_GPa": 4.5, "kinetic_energy_and_motion": "Bi 70%, Ge 19%"}, {"frequency_cm-1": 70, "symmetry": "E1g", "allowed_in": "Raman", "gruneisen_parameter": -1.6, "slope_cm-1_per_GPa": -2.2, "kinetic_energy_and_motion": "Bi 50%, O 49%"}, {"frequency_cm-1": 74, "symmetry": "E2g", "allowed_in": "Raman", "gruneisen_parameter": 3.4, "slope_cm-1_per_GPa": 5.0, "kinetic_energy_and_motion": "Bi 53%, Ge 30%, O 17%"}, {"frequency_cm-1": 96, "symmetry": "E1g", "allowed_in": "Raman", "gruneisen_parameter": 0.1, "slope_cm-1_per_GPa": 0.1, "kinetic_energy_and_motion": "O 40%, Bi 36%, Ge 24%; turns Ge₃O₉ groups"}, {"frequency_cm-1": 96, "symmetry": "E2u", "allowed_in": "neither Raman nor infrared", "gruneisen_parameter": -1.3, "slope_cm-1_per_GPa": -2.4, "kinetic_energy_and_motion": "O 70%, Ge 25%; turns Ge₃O₉ groups"}, {"frequency_cm-1": 103, "symmetry": "Ag", "allowed_in": "Raman", "gruneisen_parameter": 1.1, "slope_cm-1_per_GPa": 2.1, "kinetic_energy_and_motion": "Bi 70%, Ge 22%"}, {"frequency_cm-1": 113, "symmetry": "Au", "allowed_in": "infrared", "gruneisen_parameter": 0.0, "slope_cm-1_per_GPa": -0.1, "kinetic_energy_and_motion": "O 80%; bends Ge₃O₉ groups"}, {"frequency_cm-1": 120, "symmetry": "E1u", "allowed_in": "infrared", "gruneisen_parameter": 0.4, "slope_cm-1_per_GPa": 0.9, "kinetic_energy_and_motion": "Bi 40%, Ge 38%, O 22%"}, {"frequency_cm-1": 124, "symmetry": "Bu", "allowed_in": "neither Raman nor infrared", "gruneisen_parameter": 1.2, "slope_cm-1_per_GPa": 3.0, "kinetic_energy_and_motion": "Bi 62%, Ge 24%"}, {"frequency_cm-1": 131, "symmetry": "E2g", "allowed_in": "Raman", "gruneisen_parameter": 0.0, "slope_cm-1_per_GPa": 0.0, "kinetic_energy_and_motion": "Ge 41%, Bi 36%, O 22%"}, {"frequency_cm-1": 138, "symmetry": "Bg", "allowed_in": "neither Raman nor infrared", "gruneisen_parameter": 0.0, "slope_cm-1_per_GPa": 0.1, "kinetic_energy_and_motion": "O 94%; bends Ge₃O₉ groups"}, {"frequency_cm-1": 151, "symmetry": "E2u", "allowed_in": "neither Raman nor infrared", "gruneisen_parameter": 0.6, "slope_cm-1_per_GPa": 1.9, "kinetic_energy_and_motion": "O 84%, Ge 15%; bends Ge₃O₉ groups"}, {"frequency_cm-1": 157, "symmetry": "Bu", "allowed_in": "neither Raman nor infrared", "gruneisen_parameter": -0.2, "slope_cm-1_per_GPa": -0.6, "kinetic_energy_and_motion": "Ge 59%, Bi 29%"}, {"frequency_cm-1": 158, "symmetry": "Ag", "allowed_in": "Raman", "gruneisen_parameter": 0.8, "slope_cm-1_per_GPa": 2.6, "kinetic_energy_and_motion": "Ge 57%, Bi 27%, O 16%; turns Ge₃O₉ groups"}, {"frequency_cm-1": 165, "symmetry": "E1g", "allowed_in": "Raman", "gruneisen_parameter": 1.1, "slope_cm-1_per_GPa": 3.5, "kinetic_energy_and_motion": "O 83%; bends Ge₃O₉ groups"}, {"frequency_cm-1": 195, "symmetry": "Au", "allowed_in": "infrared", "gruneisen_parameter": 0.31, "slope_cm-1_per_GPa": 1.2, "kinetic_energy_and_motion": "O 60%, Bi 30%"}, {"frequency_cm-1": 200, "symmetry": "Bg", "allowed_in": "neither Raman nor infrared", "gruneisen_parameter": 0.18, "slope_cm-1_per_GPa": 0.7, "kinetic_energy_and_motion": "O 38%, Ge 36%, Bi 26%; shifts Ge₃O₉ groups"}, {"frequency_cm-1": 202, "symmetry": "E1u", "allowed_in": "infrared", "gruneisen_parameter": -0.09, "slope_cm-1_per_GPa": -0.4, "kinetic_energy_and_motion": "Ge 54%, O 43%; bends Ge₃O₉ groups"}, {"frequency_cm-1": 203, "symmetry": "E2g", "allowed_in": "Raman", "gruneisen_parameter": -0.02, "slope_cm-1_per_GPa": -0.1, "kinetic_energy_and_motion": "O 52%, Ge 42%; bends Ge₃O₉ groups"}, {"frequency_cm-1": 216, "symmetry": "Bu", "allowed_in": "neither Raman nor infrared", "gruneisen_parameter": -0.09, "slope_cm-1_per_GPa": -0.4, "kinetic_energy_and_motion": "O 78%, Ge 19%; bends Ge₃O₉ groups"}, {"frequency_cm-1": 227, "symmetry": "Ag", "allowed_in": "Raman", "gruneisen_parameter": -0.06, "slope_cm-1_per_GPa": -0.3, "kinetic_energy_and_motion": "O 80%, Ge 19%; bends Ge₃O₉ groups"}, {"frequency_cm-1": 254, "symmetry": "E2g", "allowed_in": "Raman", "gruneisen_parameter": -0.35, "slope_cm-1_per_GPa": -1.8, "kinetic_energy_and_motion": "O 70%, Ge 29%; bends Ge₃O₉ groups"}, {"frequency_cm-1": 264, "symmetry": "E1u", "allowed_in": "infrared", "gruneisen_parameter": -0.21, "slope_cm-1_per_GPa": -1.1, "kinetic_energy_and_motion": "O 78%, Ge 20%; bends Ge₃O₉ groups"}, {"frequency_cm-1": 278, "symmetry": "E1g", "allowed_in": "Raman", "gruneisen_parameter": 0.4, "slope_cm-1_per_GPa": 2.2, "kinetic_energy_and_motion": "O 61%, Ge 36%; bends Ge₃O₉ groups"}, {"frequency_cm-1": 278, "symmetry": "E2u", "allowed_in": "neither Raman nor infrared", "gruneisen_parameter": 0.28, "slope_cm-1_per_GPa": 1.6, "kinetic_energy_and_motion": "O 78%, Ge 18%; bends Ge₃O₉ groups"}, {"frequency_cm-1": 307, "symmetry": "Au", "allowed_in": "infrared", "gruneisen_parameter": 0.28, "slope_cm-1_per_GPa": 1.7, "kinetic_energy_and_motion": "O 79%, Ge 20%; bends Ge₃O₉ groups"}, {"frequency_cm-1": 318, "symmetry": "Bg", "allowed_in": "neither Raman nor infrared", "gruneisen_parameter": 0.85, "slope_cm-1_per_GPa": 5.4, "kinetic_energy_and_motion": "O 94%; bends Ge₃O₉ groups"}, {"frequency_cm-1": 347, "symmetry": "E1u", "allowed_in": "infrared", "gruneisen_parameter": 0.28, "slope_cm-1_per_GPa": 2.0, "kinetic_energy_and_motion": "O 93%; bends Ge₃O₉ groups"}, {"frequency_cm-1": 361, "symmetry": "Bu", "allowed_in": "neither Raman nor infrared", "gruneisen_parameter": -0.02, "slope_cm-1_per_GPa": -0.2, "kinetic_energy_and_motion": "Ge 63%, O 34%; bends Ge₃O₉ groups"}, {"frequency_cm-1": 363, "symmetry": "Ag", "allowed_in": "Raman", "gruneisen_parameter": -0.05, "slope_cm-1_per_GPa": -0.3, "kinetic_energy_and_motion": "Ge 69%, O 29%; bends Ge₃O₉ groups"}, {"frequency_cm-1": 364, "symmetry": "E2u", "allowed_in": "neither Raman nor infrared", "gruneisen_parameter": 0.11, "slope_cm-1_per_GPa": 0.8, "kinetic_energy_and_motion": "O 75%, Ge 23%; bends Ge₃O₉ groups"}, {"frequency_cm-1": 377, "symmetry": "E2g", "allowed_in": "Raman", "gruneisen_parameter": 0.54, "slope_cm-1_per_GPa": 4.1, "kinetic_energy_and_motion": "O 94%; bends Ge₃O₉ groups"}, {"frequency_cm-1": 389, "symmetry": "Ag", "allowed_in": "Raman", "gruneisen_parameter": 0.61, "slope_cm-1_per_GPa": 4.8, "kinetic_energy_and_motion": "O 91%; bends Ge₃O₉ groups"}, {"frequency_cm-1": 390, "symmetry": "E1g", "allowed_in": "Raman", "gruneisen_parameter": 0.33, "slope_cm-1_per_GPa": 2.6, "kinetic_energy_and_motion": "O 81%; bends Ge₃O₉ groups"}, {"frequency_cm-1": 406, "symmetry": "Bg", "allowed_in": "neither Raman nor infrared", "gruneisen_parameter": 0.35, "slope_cm-1_per_GPa": 2.8, "kinetic_energy_and_motion": "O 81%, Ge 18%; bends Ge₃O₉ groups"}, {"frequency_cm-1": 434, "symmetry": "Au", "allowed_in": "infrared", "gruneisen_parameter": 0.61, "slope_cm-1_per_GPa": 5.3, "kinetic_energy_and_motion": "O 76%, Ge 19%; bends Ge₃O₉ groups"}, {"frequency_cm-1": 440, "symmetry": "Bu", "allowed_in": "neither Raman nor infrared", "gruneisen_parameter": 0.63, "slope_cm-1_per_GPa": 5.5, "kinetic_energy_and_motion": "O 86%; bends Ge₃O₉ groups"}, {"frequency_cm-1": 503, "symmetry": "Bu", "allowed_in": "neither Raman nor infrared", "gruneisen_parameter": 0.19, "slope_cm-1_per_GPa": 1.9, "kinetic_energy_and_motion": "O 94%; stretches Ge–O symmetrically"}, {"frequency_cm-1": 503, "symmetry": "Ag", "allowed_in": "Raman", "gruneisen_parameter": 0.18, "slope_cm-1_per_GPa": 1.9, "kinetic_energy_and_motion": "O 93%; stretches Ge–O symmetrically"}, {"frequency_cm-1": 529, "symmetry": "E1u", "allowed_in": "infrared", "gruneisen_parameter": 0.16, "slope_cm-1_per_GPa": 1.7, "kinetic_energy_and_motion": "O 60%, Ge 40%; stretches Ge–O"}, {"frequency_cm-1": 534, "symmetry": "E2g", "allowed_in": "Raman", "gruneisen_parameter": 0.19, "slope_cm-1_per_GPa": 2.0, "kinetic_energy_and_motion": "O 59%, Ge 41%; stretches Ge–O"}, {"frequency_cm-1": 753, "symmetry": "E1u", "allowed_in": "infrared", "gruneisen_parameter": 0.38, "slope_cm-1_per_GPa": 5.7, "kinetic_energy_and_motion": "O 89%; stretches Ge–O"}, {"frequency_cm-1": 758, "symmetry": "E2u", "allowed_in": "neither Raman nor infrared", "gruneisen_parameter": 0.55, "slope_cm-1_per_GPa": 8.3, "kinetic_energy_and_motion": "O 84%, Ge 16%; stretches Ge–O antisymmetrically"}, {"frequency_cm-1": 772, "symmetry": "E2g", "allowed_in": "Raman", "gruneisen_parameter": 0.52, "slope_cm-1_per_GPa": 8.0, "kinetic_energy_and_motion": "O 89%; stretches Ge–O"}, {"frequency_cm-1": 783, "symmetry": "Au", "allowed_in": "infrared", "gruneisen_parameter": 0.37, "slope_cm-1_per_GPa": 5.8, "kinetic_energy_and_motion": "O 86%; stretches Ge–O antisymmetrically"}, {"frequency_cm-1": 784, "symmetry": "E1g", "allowed_in": "Raman", "gruneisen_parameter": 0.72, "slope_cm-1_per_GPa": 11.3, "kinetic_energy_and_motion": "O 86%; stretches Ge–O antisymmetrically"}, {"frequency_cm-1": 813, "symmetry": "Ag", "allowed_in": "Raman", "gruneisen_parameter": 0.28, "slope_cm-1_per_GPa": 4.6, "kinetic_energy_and_motion": "O 92%; stretches Ge–O antisymmetrically"}, {"frequency_cm-1": 814, "symmetry": "Bu", "allowed_in": "neither Raman nor infrared", "gruneisen_parameter": 0.25, "slope_cm-1_per_GPa": 4.0, "kinetic_energy_and_motion": "O 92%; stretches Ge–O antisymmetrically"}, {"frequency_cm-1": 853, "symmetry": "Ag", "allowed_in": "Raman", "gruneisen_parameter": 0.38, "slope_cm-1_per_GPa": 6.6, "kinetic_energy_and_motion": "O 91%; stretches Ge–O"}, {"frequency_cm-1": 867, "symmetry": "Bu", "allowed_in": "neither Raman nor infrared", "gruneisen_parameter": 0.37, "slope_cm-1_per_GPa": 6.4, "kinetic_energy_and_motion": "O 91%; stretches Ge–O"}, {"frequency_cm-1": 867, "symmetry": "Bg", "allowed_in": "neither Raman nor infrared", "gruneisen_parameter": 0.36, "slope_cm-1_per_GPa": 6.3, "kinetic_energy_and_motion": "O 83%, Ge 17%; stretches Ge–O antisymmetrically"}, {"frequency_cm-1": 887, "symmetry": "E1u", "allowed_in": "infrared", "gruneisen_parameter": 0.23, "slope_cm-1_per_GPa": 4.0, "kinetic_energy_and_motion": "O 96%; stretches Ge–O"}, {"frequency_cm-1": 888, "symmetry": "E2g", "allowed_in": "Raman", "gruneisen_parameter": 0.25, "slope_cm-1_per_GPa": 4.5, "kinetic_energy_and_motion": "O 97%; stretches Ge–O"}], "bulk_modulus_GPa": 50, "percent_change_of_axes_for_1_percent_of_volume": {"a": 0.3, "c": 0.4}}, "ground_state": {"method": "r²SCAN", "program": "dft", "energy_above_hull_meV_per_atom": 21, "magnetic_order": "none"}, "notes_on_the_results": {"notes": ["A separate calculation of its harmonic spectrum, by frozen waves, found no imaginary mode at its own wavevectors.", "The remaining notes are on the crystal's structure and ground state.", "Without spin–orbit coupling, a wide gap in r²SCAN of an oxide of Bi is typically within about 10% of the measured edge of absorption."]}, "run_times": {"this_property": ["r²SCAN relaxation in a fixed cell, 5 runs (28 atoms, 108 k-points): from 10 s (1 step) to 30 s (6 steps) on 16 vCPUs (AMD EPYC), summing to 90 s.", "r²SCAN DFPT Γ-point phonons with their ground state, 3 runs (28 atoms, 48 k-points): 84 to 94 s each on 16 vCPUs (AMD EPYC), summing to 4.5 min.", "Together these used 96 vCPU-minutes."]}}